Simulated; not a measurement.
{"formula": "Ca2PtAl4Ge2", "space_group": "I4/mmm", "property": "Bader charges", "method": {"name": "r²SCAN, with Bader's analysis of the density", "program": "our DFT code", "known_error": "In our tests on over 100 crystals, our DFT code's and VASP's mean charges of an element differed by 0.01 e in the median, and by about 0.3 e at most, in perchlorates, where our DFT code's match a calculation with all the electrons."}, "notes": ["A Bader charge is not an oxidation state: in a salt it's usually smaller, and in an alloy it also counts how the atoms share the space.", "Our own script averages the atoms' charges, and gives any maximum of the density on a bond between two like atoms of a non-metal or metalloid to those atoms.", "Electrons between the atoms, as in an electride, count as an atom's unless the density has a maximum there.", "The values leave out spin–orbit coupling."], "structure": {"cell": {"a": 4.245, "c": 19.912}, "sites": [["Ca", "4e", 0, 0, 0.1871], ["Pt", "2a", 0, 0, 0], ["Al", "8g", 0, 0.5, 0.0689], ["Ge", "4e", 0, 0, 0.3453]], "relaxed_in": "r²SCAN", "starting_structure": "a calculated one, made by putting other elements into a structure from the Materials Project or the Crystallography Open Database and relaxing it with the learned potential PET-OMat"}, "values": {"mean_charges_e": {"Ca": 1.34, "Pt": -4.93, "Al": 1.75, "Ge": -2.37}, "mean_basin_volumes_Å3": {"Ca": 14.8, "Pt": 41.0, "Al": 8.3, "Ge": 37.9}}, "ground_state": {"method": "r²SCAN", "program": "our DFT code", "energy_above_hull_meV_per_atom": 0, "magnetic_order": "none"}, "run_times": {"this_property": ["Our DFT code, r²SCAN single point with Bader charges (9 atoms, 512 k-points): 22 s on 4 vCPUs (AMD EPYC)."]}}